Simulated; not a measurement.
{"formula": "AgSi2BO6", "space_group": "C2/c", "property": "large polarons", "method": {"name": "r²SCAN, by Fröhlich's model and Feynman's solution of it, from the band masses, the Born charges and the vibrations at Γ", "program": "dft", "known_error": "In our tests on six simple semiconductors and halides, the electrons' coupling lay within 20% of the value that follows from measurements in five (listed by Devreese, arXiv:cond-mat/0004497) and was half of it in CuCl (whose measured phonon we took from memory), and holes, edges of d or f bands and compounds of Pb, Bi or Po weren't tested."}, "notes": ["Masses are in electron masses, at the polar phonons' energy from each band edge, and α is the Fröhlich coupling. The model leaves out short-range forces, which can trap a carrier whatever its α.", "Here k is in the reciprocal vectors of the cell that is given.", "The remaining notes are on the crystal's structure and ground state.", "r²SCAN puts Cu's and Ag's filled d levels too high, so such a compound's gap is typically 0.8 to 1.5 eV too narrow, and can close."], "structure": {"cell": {"a": 9.721, "b": 10.216, "c": 5.421, "beta": 119.3}, "sites": [["Ag", "4e", 0, 0.1242, 0.25], ["Si", "8f", 0.204, 0.4157, 0.1004], ["B", "4e", 0, 0.7824, 0.25], ["O", "8f", 0.0841, 0.2939, 0.0065], ["O", "8f", 0.1122, 0.1304, 0.7161], ["O", "8f", 0.1766, 0.4944, 0.8195]], "relaxed_in": "r²SCAN", "starting_structure": "a calculated one from the Alexandria database"}, "values": {"electron_frohlich_coupling": 2.53, "electron_polaron_binding_meV": 172, "electron_polaron_mass_m_e": 1.0, "hole_frohlich_coupling": 6.38, "hole_polaron_binding_meV": null, "hole_polaron_mass_m_e": null, "mean_longitudinal_polar_phonon_meV": 66}, "ground_state": {"method": "r²SCAN", "program": "dft", "energy_above_hull_meV_per_atom": 37, "magnetic_order": "none"}, "notes_on_the_results": {"notes": ["ε∞ is 2.81 and ε₀ is 6.37, and 1/ε∞ − 1/ε₀, as a mean over directions, is 0.197. The longitudinal polar modes that screen most lie between 10 and 151 meV. One mean stands for them only roughly.", "Electrons, at Γ: the conductivity mass is 0.61, and α uses ⟨√m⟩² = 0.61. Summed over the polar modes, α is 2.53, and with a mean phonon of 66 meV the length √(ħ/2mω) is 9.7 Å. The polaron is bound by 172 meV, and its mass is 1.0.", "Holes, at the zone-boundary point k = (0, 1, 0): the conductivity mass is 3.4, and α uses ⟨√m⟩² = 3.8. Summed over the polar modes, α is 6.38, and with a mean phonon of 65 meV the length √(ħ/2mω) is 4.0 Å. The polaron is bound by 468 meV, and its mass is 39. By direction and band, the masses run from about 1.9 to 6.8 or more, so one mass stands for them only roughly. The polaron's binding and mass count as no value, since so strongly coupled a carrier may well trap itself and hop, which a large polaron's model doesn't describe."]}, "run_times": {"this_property": ["r²SCAN DFPT Γ-point phonons, permittivity and Born charges with their ground state (20 atoms, 45 k-points, further k-points of its own for the field's response): 79 s on 16 vCPUs (Intel Xeon).", "r²SCAN single point with band energies, 2 runs (20 atoms, 45 k-points, bands at 105 k-points): 20 to 23 s each on 16 vCPUs.", "Together these used 33 vCPU-minutes."]}}